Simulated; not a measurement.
{"material": "amorphous Ge₃₁Sb₂₃Se₂₅Te₂₁", "family": "selector and phase-change alloys", "design": {"base": "Sb", "second": "Se", "second_percent": 25, "third": "Ge", "third_percent": 31, "fourth": "Te", "fourth_percent": 21}, "nominal_atomic_percent": {"Ge": 31.0, "Sb": 23.0, "Se": 25.0, "Te": 21.0}, "method": "One cell of this glass, which learned potentials quenched from the melt and DFT then relaxed. One cell's values scatter about the glass's. The melts were cooled under a load, which was chosen to bring six trial glasses near their measured densities. So fast a quench leaves more disorder than a real glass has, and the composition may really crystallise or unmix. VASP then calculated the cells in r²SCAN+rVV10 at one k-point, without spin. A cell counts as relaxed if no force is over 0.15 eV/Å. A learned potential proposes how the ions follow a strain or a field, and directions in which it slides are pinned. That can leave one cell's modulus a fifth too high. The moduli are Voigt's averages, an upper bound. Neighbours are counted within 0.4 Å of the sum of their covalent radii but not across four-membered rings, and their means are over the atoms. The mean bond length averages each kind of bond's median. The formation energy is from the elements' crystals and molecules, whose runs had their own cutoff and k-meshes, with no correction. The electrons' responses are plain r²SCAN's. The spectrum is of independent electrons on a finer mesh, with the empty bands raised by HSE06's shift. Tauc's line is fitted where α is 100,000 to 400,000 per cm. The index is at 1550 nm, from that spectrum alone. The index leaves out the defects' absorption, below the Tauc gap or under 0.25 eV in r²SCAN. A nearly gapless cell's index can be a fifth from the others'.", "check_against_measurements": {"summary": "Against measurements on chalcogenide films and glasses, this method's mean error, and its root-mean-square error in a change, were: density 3% low and 4% (32 cases, and 1 with no value); Young's modulus 14% low and 20% (32 cases); index 7% high and 11% (18 cases); dielectric constant κ 4% high and 24% (8 cases, and 2 with no value); Tauc gap 22% low and 29% (27 cases). Over amorphous materials of all sorts, they were 1% high and 2% for 50 bond lengths, and 1% high and 13% for 53 coordination numbers. Between like materials the Tauc gap did no better than predicting no change. There were too few cases to judge dielectric constant κ. No formation energy or thermal conductivity was compared.", "properties": {"density": {"bar": "met", "least_change_taken_as_resolved": "10%"}, "Young's modulus": {"bar": "missed, with an error in a change of 20%, against a bar of 13% and 44% for predicting no change", "least_change_taken_as_resolved": "22%"}, "refractive index": {"bar": "missed, with an error in a change of 11%, against a bar of 3.5% and 22% for predicting no change", "least_change_taken_as_resolved": "13%"}, "mean bond length": {"bar": "missed, with an error in a change of 2.7% among films, against a bar of 2% and 22% for predicting no change", "least_change_taken_as_resolved": "4%"}, "mean coordination number": {"bar": "missed, with an error in a change of 13% (15% among films), against a bar of 10% and 69% for predicting no change", "least_change_taken_as_resolved": "17%"}}, "failed": {"Tauc gap, between like materials": "an error in a change of 29%, against a bar of 9% and 24% for predicting no change"}}, "atoms_in_the_cell": {"Ge": 30, "Sb": 22, "Se": 24, "Te": 20}, "density_g_per_cm3": 5.426, "youngs_modulus_gpa": 30.583, "mean_coordination": 2.958, "mean_bond_length_angstrom": 2.664, "formation_energy_ev_per_atom": -0.028, "static_dielectric_constant": 32.876, "refractive_index": 4.781, "tauc_gap_ev": 0.479, "bulk_modulus_gpa": 21.543, "shear_modulus_gpa": 12.104, "electronic_dielectric_constant": 18.933, "hse06_gap_between_levels_at_gamma_ev": 0.705, "failures": [], "structure_from_the_learned_potential": {"cubic_cell_side_angstrom": 14.128, "positions_angstrom": {"Ge": [[5.063, 4.345, 14.086], [2.243, 6.452, 1.64], [10.344, 13.214, 2.236], [9.755, 4.485, 3.686], [0.673, 5.271, 9.909], [1.729, 11.88, 11.11], [4.88, 3.022, 9.11], [10.094, 6.425, 0.794], [5.734, 2.081, 4.628], [3.697, 13.256, 3.175], [7.36, 12.164, 4.365], [7.302, 4.977, 3.319], [7.243, 5.653, 11.315], [13.928, 7.038, 2.341], [5.121, 9.234, 3.076], [13.637, 3.032, 4.822], [1.048, 4.351, 7.568], [3.478, 13.706, 13.398], [7.605, 9.382, 10.714], [5.525, 12.63, 12.329], [8.433, 3.56, 11.957], [13.105, 3.877, 2.088], [9.245, 12.462, 0.06], [10.54, 11.841, 5.919], [2.038, 8.283, 12.235], [6.646, 1.633, 0.999], [5.144, 3.743, 2.576], [8.53, 8.239, 4.601], [4.665, 7.522, 9.44], [2.213, 1.149, 6.527]], "Sb": [[7.944, 10.265, 0.725], [1.016, 13.565, 3.38], [12.104, 6.688, 6.422], [11.614, 10.206, 7.768], [11.882, 0.814, 0.138], [3.122, 10.971, 6.375], [2.556, 14.097, 9.743], [5.894, 9.971, 12.742], [11.52, 3.641, 9.649], [7.567, 0.003, 13.095], [11.136, 11.617, 12.489], [10.539, 0.895, 9.3], [13.513, 8.725, 12.012], [7.932, 1.381, 10.472], [3.391, 8.542, 0.421], [3.404, 9.881, 10.636], [2.587, 1.712, 12.096], [9.518, 1.033, 6.358], [1.724, 9.222, 8.256], [8.49, 4.641, 7.54], [1.744, 10.419, 1.912], [2.931, 5.905, 11.39]], "Se": [[12.491, 12.583, 1.126], [8.389, 12.638, 6.737], [8.875, 7.347, 11.098], [1.537, 12.299, 13.489], [10.789, 3.053, 2.142], [5.027, 11.587, 2.097], [1.746, 1.927, 4.138], [3.342, 7.316, 7.422], [14.05, 1.98, 0.83], [6.06, 5.314, 9.202], [13.815, 10.879, 10.387], [6.43, 9.07, 8.671], [10.456, 3.758, 5.904], [3.806, 0.741, 1.359], [5.638, 6.481, 12.882], [10.713, 4.123, 12.073], [13.59, 9.35, 1.515], [14.023, 2.23, 7.334], [3.661, 5.541, 3.378], [0.433, 5.313, 5.442], [7.874, 3.713, 0.144], [13.83, 3.264, 10.805], [5.079, 2.583, 12.32], [4.761, 13.99, 5.227]], "Te": [[7.418, 7.221, 2.058], [11.907, 14.016, 5.35], [5.164, 13.085, 9.754], [10.333, 8.973, 0.059], [11.038, 6.778, 3.604], [9.684, 8.225, 7.342], [12.866, 7.049, 9.713], [9.297, 11.355, 10.195], [6.802, 2.237, 7.274], [6.894, 6.101, 5.686], [12.896, 5.955, 0.13], [0.756, 12.511, 6.026], [12.44, 14.085, 11.646], [7.97, 1.24, 3.444], [2.617, 9.015, 4.311], [3.506, 3.746, 6.866], [6.326, 9.844, 5.399], [9.886, 10.805, 3.59], [2.199, 4.578, 13.905], [13.362, 9.11, 5.764]]}}, "structure_relaxed_by_dft": {"cubic_cell_side_angstrom": 14.174, "positions_angstrom": {"Ge": [[5.01, 4.277, 14.014], [2.152, 6.525, 1.39], [10.421, 13.209, 2.452], [9.647, 4.349, 3.655], [0.621, 5.326, 9.938], [1.722, 11.975, 11.035], [4.712, 3.287, 9.133], [10.07, 6.433, 0.806], [5.701, 2.291, 4.645], [3.592, 13.399, 3.297], [7.702, 12.055, 4.319], [7.203, 4.847, 3.203], [7.315, 5.623, 11.341], [13.971, 7.182, 2.277], [5.178, 9.423, 3.028], [13.505, 3.091, 4.955], [0.98, 4.436, 7.58], [3.523, 13.669, 13.548], [7.842, 9.433, 10.864], [5.662, 12.672, 12.495], [8.495, 3.502, 12.01], [13.039, 3.956, 2.094], [9.443, 12.398, 0.214], [10.706, 11.871, 6.057], [2.08, 8.392, 12.162], [6.527, 1.546, 0.955], [4.962, 3.64, 2.407], [8.498, 8.151, 4.557], [4.922, 7.773, 9.54], [2.348, 1.237, 6.505]], "Sb": [[7.891, 10.296, 0.833], [0.912, 13.543, 3.582], [12.073, 6.683, 6.376], [11.745, 10.102, 7.838], [11.918, 0.869, 0.064], [3.123, 11.047, 6.254], [2.67, 0.021, 9.735], [6.04, 9.97, 12.803], [11.589, 3.585, 9.684], [7.81, 14.094, 13.262], [11.421, 11.57, 12.689], [10.622, 0.829, 9.321], [13.558, 8.881, 12.023], [8.057, 1.208, 10.627], [3.498, 8.591, 0.31], [3.483, 10.042, 10.595], [2.614, 1.583, 12.175], [9.455, 1.05, 6.504], [1.869, 9.263, 8.24], [8.414, 4.592, 7.543], [1.863, 10.526, 1.769], [2.925, 5.985, 11.214]], "Se": [[12.566, 12.78, 1.268], [8.498, 12.601, 6.776], [8.989, 7.288, 11.141], [1.547, 12.282, 13.456], [10.786, 2.958, 2.124], [5.006, 11.855, 2.208], [1.551, 1.911, 4.187], [3.579, 7.409, 7.525], [14.039, 2.113, 0.778], [6.129, 5.439, 9.204], [13.879, 10.964, 10.242], [6.694, 9.333, 8.775], [10.371, 3.711, 5.917], [3.401, 0.78, 1.427], [5.655, 6.392, 12.879], [10.801, 3.953, 12.161], [13.768, 9.452, 1.281], [13.887, 2.405, 7.423], [3.294, 5.256, 3.123], [0.387, 5.351, 5.423], [7.758, 3.623, 0.118], [13.914, 3.261, 10.839], [5.102, 2.421, 12.38], [4.577, 0.137, 5.357]], "Te": [[7.34, 7.208, 2.065], [11.917, 14.138, 5.503], [5.251, 13.117, 9.863], [10.291, 8.995, 0.176], [10.948, 6.643, 3.569], [9.726, 8.219, 7.344], [12.871, 7.09, 9.827], [9.576, 11.379, 10.378], [6.74, 2.199, 7.47], [6.845, 5.998, 5.613], [12.833, 6.064, 0.101], [0.717, 12.559, 6.244], [12.634, 14.047, 11.73], [7.848, 1.195, 3.462], [2.64, 9.07, 4.211], [3.447, 3.892, 6.766], [6.376, 9.932, 5.389], [10.232, 10.717, 3.714], [2.184, 4.661, 13.641], [13.451, 9.02, 5.78]]}}, "run_times": ["melt and quench on a learned NEP in LAMMPS, and an anneal on PET-MAD-S 1.6, 6 runs (96 to 104 atoms): 695 to 1,198 s each on 4 vCPUs (AMD EPYC, Intel Xeon).", "r²SCAN+rVV10 relaxation in VASP, 6 runs (96 to 104 atoms): 390 to 3,080 s each on 16 vCPUs (AMD EPYC).", "r²SCAN response to a field in VASP, 4 runs (96 to 104 atoms): 1,992 to 5,161 s each on 16 vCPUs (AMD EPYC, Intel Xeon).", "r²SCAN+rVV10 force constants in VASP, 4 runs (96 to 104 atoms): 519 to 937 s each on 16 vCPUs (AMD EPYC, Intel Xeon).", "r²SCAN+rVV10 elastic constants in VASP, 6 runs (96 to 104 atoms): 610 to 3,364 s each on 16 vCPUs (AMD EPYC, Intel Xeon).", "HSE06 levels in VASP, 4 runs (96 to 104 atoms): 131 to 185 s each on 16 vCPUs (AMD EPYC, Intel Xeon).", "r²SCAN optical spectrum in VASP, 4 runs (96 to 104 atoms): 297 to 1,223 s each on 16 vCPUs (AMD EPYC, Intel Xeon)."]}